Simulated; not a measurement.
{"formula": "TlPbCrCl6", "space_group": "P312", "property": "band gap", "method": {"name": "HSE06, without phonons or spin–orbit coupling, but for the values that name the coupling", "program": "dft", "known_error": "In our tests on 44 magnetic insulators of 3d metals, HSE06 missed the measured gap, mostly an edge of absorption, by 0.7 eV on average, and was usually too wide."}, "notes": ["Whether the gap is direct is judged in the zone of the magnetic cell, which is twice as large as the crystal's primitive cell and folds its bands.", "Excitations within a partly filled d shell can absorb light far below this gap.", "That is with the moments along c, and is only an estimate, since a magnet's band edges may be other states in the two methods.", "The remaining notes are on the crystal's structure and ground state.", "r²SCAN+U+rVV10 can choose the wrong magnetic order, or give one to a crystal that really has none."], "structure": {"cell": {"a": 6.957, "c": 6.369}, "sites": [["Tl", "1a", 0, 0, 0], ["Pb", "1d", "1/3", "2/3", 0.5], ["Cr", "1f", "2/3", "1/3", 0.5], ["Cl", "6l", 0.3951, 0.0551, 0.7193]], "relaxed_in": "r²SCAN+U+rVV10 (U = 1 eV on Cr)", "starting_structure": "a calculated one from the Alexandria database"}, "values": {"band_gap_eV": 3.06, "gap_type": "indirect", "least_direct_gap_eV": 3.12, "band_gap_with_spin_orbit_eV": 3.01, "sizes_of_the_largest_moments_within_atomic_spheres_μB": {"Cr": 2.77}}, "ground_state": {"method": "r²SCAN+U+rVV10", "program": "dft", "energy_above_hull_meV_per_atom": 78, "band_gap_eV": 2.2, "band_gap_with_spin_orbit_eV": 2.16, "magnetic_order": "antiferromagnetic"}, "notes_on_the_results": {"notes": ["The gap with spin–orbit coupling is HSE06's, less the 0.05 eV that the coupling takes from the gap in r²SCAN+U+rVV10 on this structure."]}, "run_times": {"this_property": ["HSE06 single point with band energies (18 atoms, 18 k-points, bands at 6 k-points, spin-polarised): 3.6 min on 16 vCPUs (Intel Xeon)."]}}